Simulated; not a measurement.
{"formula": "NbNiGa", "space_group": "P-6m2", "property": "Bader charges", "method": {"name": "r²SCAN, with Bader's analysis of the density", "program": "our DFT code", "known_error": "In our tests on over 100 crystals, our DFT code's and VASP's mean charges of an element differed by 0.01 e in the median, and by about 0.3 e at most, in perchlorates, where our DFT code's match a calculation with all the electrons."}, "notes": ["A Bader charge is not an oxidation state: in a salt it's usually smaller, and in an alloy it also counts how the atoms share the space.", "Our own script averages the atoms' charges, and gives any maximum of the density on a bond between two like atoms of a non-metal or metalloid to those atoms.", "Electrons between the atoms, as in an electride, count as an atom's unless the density has a maximum there."], "caution": "The crystal's structure or ground state is in some doubt; see the notes after the results.", "values": {"mean_charges_e": {"Nb": 1.02, "Ni": -0.65, "Ga": -0.37}, "mean_basin_volumes_Å3": {"Nb": 14.3, "Ni": 13.9, "Ga": 14.6}}, "structure": {"cell": {"a": 4.153, "c": 2.86}, "sites": [["Nb", "1a", 0, 0, 0], ["Ni", "1d", "1/3", "2/3", 0.5], ["Ga", "1f", "2/3", "1/3", 0.5]], "relaxed_in": "r²SCAN", "starting_structure": "a calculated one from the Alexandria database"}, "ground_state": {"method": "r²SCAN", "program": "our DFT code", "energy_above_hull_meV_per_atom": 83, "magnetic_order": "antiferromagnetic", "kind_of_order_is_decided_in_this_method": false}, "notes_on_the_results": {"notes": ["The remaining notes are on the crystal's structure and ground state.", "The crystal lies 83 meV per atom above another structure of this formula, one from Alexandria in space group F-43m.", "The magnetic order is undecided, since the lowest states are too close to rank with confidence. DFT often gives a metal weak moments that the real one lacks, so this one's may not be real."]}, "run_times": {"this_property": ["Our DFT code, r²SCAN single point with Bader charges (6 atoms, 2,944 k-points, spin-polarised): 2.1 min on 16 vCPUs (Intel Xeon)."]}}